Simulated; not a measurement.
{"formula": "La2Al17", "space_group": "R-3m", "property": "optical response and colour of a metal", "method": {"name": "r²SCAN", "program": "dft", "known_error": "In our tests on 21 metals, its reflectance near 633 nm missed the measured one by 4 percentage points in the median, but by 19 to 28 in copper, TiN and AuAl₂, and in an earlier test by 38 in VN."}, "notes": ["The spectrum is that of independent particles, without local fields or spin–orbit coupling. The free electrons' damping isn't calculated, but taken as 0.1 eV. The transitions between bands are smeared by 0.1 eV, and their lifetimes, which would smooth peaks and dips, are left out.", "A reflectance is a flat surface's at normal incidence, and the colour is that of its mirror reflection in daylight. They and ε are means over polarisations. The film is free-standing and has that mean ε, and the sunlight is AM1.5G. The sphere is far smaller than the wavelength, and a value for a range is a mean over photon energy.", "r²SCAN misplaces the f levels of La, so the transitions from or to them are unreliable.", "The lowest plasmon is taken as the first energy at which ε₁ rises through zero with an ε₂ under 2, or under 5 if that zero is sharp. The strongest peak of energy loss can lie far higher. Over 8 eV ε₁ often grazes zero, so the plasmon can be many eV wide, and another zero could have counted. Its energy hasn't been tested against measurement."], "structure": {"cell": {"a": 9.427, "c": 13.605}, "sites": [["La", "6c", 0, 0, 0.3401], ["Al", "6c", 0, 0, 0.0976], ["Al", "9d", 0.5, 0, 0.5], ["Al", "18f", 0.2919, 0, 0], ["Al", "18h", 0.1656, 0.8344, 0.4864]], "relaxed_in": "r²SCAN", "starting_structure": "a calculated one from the Open Quantum Materials Database"}, "values": {"unscreened_plasma_energy_of_free_electrons_eV": 5.25, "least_unscreened_plasma_energy_over_polarisations_eV": 5.17, "polarisation_of_plasmon_and_onset": "none, as they are those of the mean ε", "lowest_plasmon_eV": 14.42, "interband_onset_eV": null, "reflectance_percent": {"450 nm": 79, "550 nm": 81, "633 nm": 82, "650 nm": 82}, "permittivity_at_633_nm": {"ε1": -37, "ε2": 33}, "interband_ε2": {"0.5 eV": 215, "0.75 eV": 127, "1 eV": 89, "1.25 eV": 65, "1.5 eV": 53, "2 eV": 30, "3 eV": 13, "5 eV": 3.8}, "plasmonic_quality_−ε1/ε2_at_633_nm": 1.1, "colour_CIELAB": {"L*": 92, "a*": -1, "b*": 2, "C*": 2}, "sunlight_absorbed_by_an_opaque_piece_percent": 18, "daylight_through_a_10_nm_film_percent": 11, "width_of_hyperbolic_range_eV": 0.0, "absorption_of_a_small_sphere_in_water_um2_per_um3": {"400 to 700 nm": 6.5, "700 to 1350 nm": 1.7}, "mean_interband_ε2_from_800_to_2500_nm": 99}, "ground_state": {"method": "r²SCAN", "program": "dft", "energy_above_hull_meV_per_atom": 23, "magnetic_order": "none"}, "notes_on_the_results": {"notes": ["The free electrons' plasma energy is 5.25 eV (5.2 across c and 5.4 along c). With the transitions between bands, the lowest plasmon lies at 14.42 eV, where the mean ε₁ rises through zero and ε₂, with the free electrons' part, is 0.08.", "The mean ε₂ of the transitions between bands is already over 1 at 0.3 eV, the lowest energy that is looked at, so no onset is given. A clear window, in which it stays under 1 just above the plasmon, is looked for only where the plasmon lies under 5 eV.", "The absorption of a small sphere of it in water has no strong, clear peak between 0.5 and 5 eV, but rises to 59 μm² per μm³ by 5 eV. The sphere's plasmon needs ε₁ near −3.5 and a small ε₂."]}, "run_times": {"this_property": ["r²SCAN single point with independent-particle optics (19 atoms, 196 k-points, 126 empty bands, k·p interpolation between the k-points): 54 min on 4 vCPUs (AMD EPYC)."]}}